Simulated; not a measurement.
{"formula": "Ti5Rh3", "space_group": "Im-3m", "property": "optical response and colour of a metal", "method": {"name": "r²SCAN", "program": "dft", "known_error": "In our tests on 21 metals, its reflectance near 633 nm missed the measured one by 4 percentage points in the median, but by 19 to 28 in copper, TiN and AuAl₂, and in an earlier test by 38 in VN."}, "notes": ["The spectrum is that of independent particles, without local fields or spin–orbit coupling. The free electrons' damping isn't calculated, but taken as 0.1 eV. The transitions between bands are smeared by 0.1 eV, and their lifetimes, which would smooth peaks and dips, are left out.", "A reflectance is a flat surface's at normal incidence, and the colour is that of its mirror reflection in daylight. They and ε are means over polarisations. The film is free-standing and has that mean ε, and the sunlight is AM1.5G. The sphere is far smaller than the wavelength, and a value for a range is a mean over photon energy. The dip is the lowest clear local minimum from 390 to 750 nm, and its place is only rough.", "These are the figures of the magnetic order that is given, and can change much with that order. The plasma energy and colour can be far off if the moments are false.", "The lowest plasmon is taken as the first energy at which ε₁ rises through zero with an ε₂ under 2, or under 5 if that zero is sharp. The strongest peak of energy loss can lie far higher. Over 8 eV ε₁ often grazes zero, so the plasmon can be many eV wide, and another zero could have counted. Its energy hasn't been tested against measurement.", "The remaining notes are on the crystal's structure and ground state.", "r²SCAN can give a metal moments that are too large, or that the real one lacks, and can choose the wrong order."], "caution": "The crystal's structure or ground state is in some doubt; see the notes after the results.", "values": {"unscreened_plasma_energy_of_free_electrons_eV": 3.62, "lowest_plasmon_eV": 10.32, "interband_onset_eV": null, "reflectance_percent": {"450 nm": 44, "550 nm": 61, "633 nm": 69, "650 nm": 69}, "permittivity_at_633_nm": {"ε1": -14, "ε2": 24}, "dip_in_reflectance": {"wavelength_nm": 430, "reflectance_percent": 39}, "interband_ε2": {"0.5 eV": 93, "0.75 eV": 65, "1 eV": 60, "1.25 eV": 47, "1.5 eV": 37, "2 eV": 22, "3 eV": 13, "5 eV": 12}, "plasmonic_quality_−ε1/ε2_at_633_nm": 0.56, "colour_CIELAB": {"L*": 83, "a*": 0, "b*": 16, "C*": 16}, "sunlight_absorbed_by_an_opaque_piece_percent": 35, "daylight_through_a_10_nm_film_percent": 24, "absorption_of_a_small_sphere_in_water_um2_per_um3": {"400 to 700 nm": 16, "700 to 1350 nm": 3.3}, "mean_interband_ε2_from_800_to_2500_nm": 59}, "structure": {"cell": {"a": 6.208}, "sites": [["Ti", "2a", 0, 0, 0], ["Ti", "8c", 0.25, 0.25, 0.25], ["Rh", "6b", 0, 0.5, 0.5]], "relaxed_in": "r²SCAN", "starting_structure": "a calculated one, made by putting other elements into a structure from the Materials Project or the Crystallography Open Database and relaxing it with the learned potential PET-OMat"}, "ground_state": {"method": "r²SCAN", "program": "dft", "energy_above_hull_meV_per_atom": 62, "magnetic_order": "antiferromagnetic"}, "notes_on_the_results": {"notes": ["The mean ε₁ first rises through zero at 2.78 eV, but with an ε₂ of 10 that is too damped to count as a plasmon. The lowest zero that is sharp, or has little loss, is the plasmon at 10.32 eV.", "Up to 8 eV, the mean ε₂ of the transitions between bands has a local peak of 21 at 4.0 eV. It is already over 1 at 0.3 eV, the lowest energy that is looked at, so no onset is given. A clear window, in which it stays under 1 just above the plasmon, is looked for only where the plasmon lies under 5 eV.", "Between 0.5 and 5 eV, a small sphere of it in water absorbs with its most prominent peak at 2.76 eV, where its cross-section for each volume is 26 μm² per μm³ and ε is −0.50 + 11i. By 5 eV that cross-section has risen further, to 41. The sphere's plasmon needs ε₁ near −3.5 and a small ε₂.", "The remaining notes are on the crystal's structure and ground state.", "Another structure of this formula, one from Alexandria in space group P4/mmm, lies 50 meV per atom below the crystal."]}, "run_times": {"this_property": ["r²SCAN single point with independent-particle optics (16 atoms, 500 k-points, 266 bands, k·p interpolation between the k-points, spin-polarised): 99 s on 16 vCPUs (AMD EPYC)."]}}